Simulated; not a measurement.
{"material": "amorphous Y₀.₉Al₀.₁O₁.₅ on GaAs", "family": "amorphous oxides melted in DFT on cubic channels", "design": {"channel": "GaAs", "host": "Y", "guest": "Al", "share": 0.1, "nitrogen": 0}, "what": "one periodic stack of amorphous Y₀.₉Al₀.₁O₁.₅ and GaAs(001), with two interfaces", "formula": "Al5Ga48Y45As40O87", "method": "A stack is periodic, with two abrupt interfaces on GaAs(001), and has no native oxide, interlayer, hydrogen or fixed charge. Both of the channel's faces end in Ga. The insulator has just enough extra anions to take the electrons of the faces' cut bonds. The insulator was first melted and quenched between the faces by the learned potential PET-MAD. It was melted again by Langevin dynamics in r²SCAN (420 eV, Γ point, steps of 3 fs, every mass set to 25 u), for 3.6 ps at 4500 K, and cooled over 8.1 ps. The channel was held as the potential had left it, and its outer three planes were freed below 1100 K. Then r²SCAN relaxed it for up to about eight steps at one k-point, with the channel's inner planes held, and lined up the two sides by the potentials at their atoms. The insulator's edges are medians over 6 cells of the glass alone, which PET-MAD quenched and r²SCAN relaxed. They are from PBE0 with 1/ε∞ of exact exchange, in one snapshot of PET-MAD's zero-point and 300 K vibrations. The channel's edges are HSE06's at r²SCAN's lattice, with the valence edge raised as spin–orbit coupling raises r²SCAN's. The code is our DFT code, but for the channel's lattice and spin–orbit shift and the glass's ε∞, which are VASP's.", "check_against_measurements": {"summary": "This method failed its check, on eight pairs whose measured values were already known, all by internal photoemission in one group. The insulator's conduction edge over the channel's valence edge was 0.46 eV off about its mean miss (root mean square), where 0.35 was asked. The same stacks gave about 0.6 without the DFT melt, and one value for every pair would give 0.22. The edge lay 0.4 eV too low on silicon, on average, with ZrO₂'s 0.9 eV too low, and 0.4 eV too high on Ge and GaAs. Barriers for holes weren't scored. The channel's gap, which the barrier for electrons subtracts, is unchecked, as are the density, the permittivity and the bonds.", "properties": {}}, "caveats": ["The channel's faces keep much of the shape that the potential gave them. In trials, about three quarters of silicon's bonds to the insulator outlasted the DFT melt, and a third of Ge's and GaAs's. A silica-rich glass may melt only in part, as half or more of a silica layer's bonds outlasted it too.", "A stack has a gap if r²SCAN gives it over 0.3 eV at its one k-point. The others are averaged in, and the mean is unsound if they are the majority.", "By our own rule, a cell is partly crystallised if its cations' strongest Bragg peak is over half a perfect crystal's. Glassy ones have 0.15 to 0.4 of it, and some lie between.", "The hybrid's gaps of these glasses can miss those of real films by about 2 eV either way. Silica's is 9.9 eV against a measured 8.9 (Afanas'ev and Stesmans, 2000)."], "this_stack": {"electron_barrier_ev": 2.036, "hole_barrier_ev": 2.575, "r2scan_gap_at_one_k_point_ev": 1.689}, "mean_of_all_stacks": {"electron_barrier_ev": 1.904, "hole_barrier_ev": 2.707, "percent_with_a_gap": 100.0}, "partly_crystallised": false, "strongest_bragg_peak_of_the_cations": 0.3, "mean_atom_of_the_channel_faces": {"bonds_to_insulator_anions": 2.0, "bonds_to_insulator_cations": 0.062, "bonds_along_the_face": 0.0, "share_with_under_four_bonds": 0.0}, "largest_force_left_ev_angstrom": 0.105, "without_the_dft_melt": {"electron_barrier_ev": 2.098, "hole_barrier_ev": 2.513}, "share_of_face_bonds_that_outlasted_the_dft_melt": 0.24, "share_of_insulator_bonds_that_outlasted_it": 0.12, "oxygen_oxygen_bonds": 0, "structure_from_learned_potential": {"lattice_angstrom": [[11.336, 0.0, 0.0], [0.0, 11.336, 0.0], [0.0, 0.0, 32.531]], "sites_fractional": [["Ga", 0.0228, 0.0215, 0.4401], ["Ga", 0.2462, 0.227, 0.4409], ["Ga", 0.0054, 0.5312, 0.4401], ["Ga", 0.2228, 0.7486, 0.4365], ["Ga", 0.526, 0.0079, 0.4303], ["Ga", 0.7072, 0.2453, 0.4374], ["Ga", 0.5164, 0.5291, 0.4392], ["Ga", 0.7504, 0.7391, 0.4333], ["As", 0.1309, 0.3806, 0.4014], ["As", 0.3788, 0.1243, 0.3915], ["As", 0.1225, 0.8856, 0.3905], ["As", 0.3707, 0.6333, 0.3976], ["As", 0.6149, 0.3855, 0.3918], ["As", 0.8747, 0.1361, 0.3988], ["As", 0.6353, 0.8714, 0.3888], ["As", 0.88, 0.6266, 0.3898], ["Ga", 0.002, 0.2543, 0.3526], ["Ga", 0.2539, 0.0024, 0.3476], ["Ga", 0.0027, 0.7553, 0.3475], ["Ga", 0.2509, 0.4986, 0.3518], ["Ga", 0.4989, 0.2518, 0.3478], ["Ga", 0.7601, 0.007, 0.3498], ["Ga", 0.4994, 0.7524, 0.3488], ["Ga", 0.7508, 0.4997, 0.3481], ["As", 0.125, 0.125, 0.3049], ["As", 0.375, 0.375, 0.3049], ["As", 0.125, 0.625, 0.3049], ["As", 0.375, 0.875, 0.3049], ["As", 0.625, 0.125, 0.3049], ["As", 0.875, 0.375, 0.3049], ["As", 0.625, 0.625, 0.3049], ["As", 0.875, 0.875, 0.3049], ["Ga", 0.0, 0.0, 0.2614], ["Ga", 0.25, 0.25, 0.2614], ["Ga", 0.0, 0.5, 0.2614], ["Ga", 0.25, 0.75, 0.2614], ["Ga", 0.5, 0.0, 0.2614], ["Ga", 0.75, 0.25, 0.2614], ["Ga", 0.5, 0.5, 0.2614], ["Ga", 0.75, 0.75, 0.2614], ["As", 0.125, 0.375, 0.2178], ["As", 0.375, 0.125, 0.2178], ["As", 0.125, 0.875, 0.2178], ["As", 0.375, 0.625, 0.2178], ["As", 0.625, 0.375, 0.2178], ["As", 0.875, 0.125, 0.2178], ["As", 0.625, 0.875, 0.2178], ["As", 0.875, 0.625, 0.2178], ["Ga", 0.0, 0.25, 0.1742], ["Ga", 0.25, 0.0, 0.1742], ["Ga", 0.0, 0.75, 0.1742], ["Ga", 0.25, 0.5, 0.1742], ["Ga", 0.5, 0.25, 0.1742], ["Ga", 0.75, 0.0, 0.1742], ["Ga", 0.5, 0.75, 0.1742], ["Ga", 0.75, 0.5, 0.1742], ["As", 0.125, 0.125, 0.1307], ["As", 0.375, 0.375, 0.1307], ["As", 0.125, 0.625, 0.1307], ["As", 0.375, 0.875, 0.1307], ["As", 0.625, 0.125, 0.1307], ["As", 0.875, 0.375, 0.1307], ["As", 0.625, 0.625, 0.1307], ["As", 0.875, 0.875, 0.1307], ["Ga", 0.9974, 0.0053, 0.0872], ["Ga", 0.2344, 0.2634, 0.088], ["Ga", 0.9915, 0.5086, 0.086], ["Ga", 0.2485, 0.7525, 0.0891], ["Ga", 0.5005, 0.0049, 0.0854], ["Ga", 0.7415, 0.2498, 0.084], ["Ga", 0.4978, 0.5049, 0.0857], ["Ga", 0.7514, 0.7448, 0.085], ["As", 0.1136, 0.3936, 0.0404], ["As", 0.3578, 0.1415, 0.0453], ["As", 0.1274, 0.8785, 0.0471], ["As", 0.3752, 0.6415, 0.0436], ["As", 0.6022, 0.3737, 0.0379], ["As", 0.8746, 0.1249, 0.041], ["As", 0.637, 0.8774, 0.0409], ["As", 0.8698, 0.6211, 0.0355], ["Ga", 0.9748, 0.2739, 0.998], ["Ga", 0.2569, 0.9989, 0.0025], ["Ga", 0.0116, 0.7604, 0.9993], ["Ga", 0.2323, 0.541, 0.9994], ["Ga", 0.4086, 0.3063, 0.9985], ["Ga", 0.7946, 0.9644, 0.9959], ["Ga", 0.4863, 0.7847, 0.9992], ["Ga", 0.744, 0.4721, 0.9926], ["Y", 0.759, 0.5795, 0.8866], ["Y", 0.0686, 0.7357, 0.6129], ["O", 0.6379, 0.9913, 0.6231], ["Y", 0.5752, 0.7932, 0.5032], ["O", 0.8965, 0.6188, 0.837], ["O", 0.6795, 0.3054, 0.4906], ["Al", 0.5639, 0.0086, 0.5764], ["Y", 0.732, 0.1169, 0.517], ["O", 0.9495, 0.9466, 0.8695], ["O", 0.7103, 0.0173, 0.9521], ["O", 0.9758, 0.9178, 0.7741], ["O", 0.4192, 0.1859, 0.6316], ["O", 0.1511, 0.1048, 0.4629], ["Y", 0.4412, 0.5562, 0.5803], ["Y", 0.0824, 0.7611, 0.7485], ["O", 0.9264, 0.8855, 0.973], ["Y", 0.4793, 0.3109, 0.523], ["Y", 0.2984, 0.7901, 0.8158], ["O", 0.8387, 0.3409, 0.9719], ["O", 0.3069, 0.6016, 0.8148], ["O", 0.3927, 0.2187, 0.9516], ["Y", 0.5075, 0.4111, 0.9098], ["Y", 0.2864, 0.8, 0.5573], ["O", 0.1011, 0.7595, 0.8183], ["O", 0.5752, 0.5583, 0.8658], ["O", 0.9509, 0.4159, 0.8054], ["O", 0.9004, 0.8425, 0.618], ["O", 0.9724, 0.1629, 0.7993], ["O", 0.19, 0.3471, 0.7989], ["O", 0.731, 0.655, 0.5536], ["O", 0.0758, 0.3115, 0.5357], ["O", 0.328, 0.4331, 0.9679], ["O", 0.913, 0.6816, 0.7295], ["O", 0.8573, 0.1627, 0.9027], ["Y", 0.2866, 0.4877, 0.7606], ["O", 0.1087, 0.565, 0.7589], ["Y", 0.8413, 0.0373, 0.6286], ["O", 0.4579, 0.9256, 0.4733], ["O", 0.7335, 0.7867, 0.8808], ["O", 0.7738, 0.8066, 0.483], ["Y", 0.3044, 0.0226, 0.6236], ["O", 0.5279, 0.3453, 0.6908], ["Y", 0.709, 0.4959, 0.5091], ["O", 0.6512, 0.9337, 0.5394], ["Y", 0.7509, 0.9882, 0.8832], ["O", 0.7242, 0.2047, 0.7462], ["O", 0.4482, 0.7135, 0.5432], ["Y", 0.5988, 0.9128, 0.6831], ["Y", 0.5686, 0.5532, 0.6898], ["O", 0.4047, 0.1904, 0.7484], ["O", 0.0921, 0.3915, 0.6339], ["O", 0.352, 0.3887, 0.5675], ["O", 0.1893, 0.367, 0.7097], ["O", 0.9473, 0.1856, 0.7081], ["Y", 0.7877, 0.3096, 0.6942], ["O", 0.4252, 0.6041, 0.7332], ["O", 0.6387, 0.1023, 0.4549], ["Y", 0.3277, 0.2378, 0.8163], ["Y", 0.5299, 0.0847, 0.9419], ["Y", 0.8351, 0.8318, 0.548], ["O", 0.6368, 0.6341, 0.4576], ["O", 0.5463, 0.9311, 0.749], ["Y", 0.053, 0.5195, 0.6866], ["O", 0.3488, 0.2159, 0.4861], ["O", 0.1353, 0.6949, 0.6807], ["Y", 0.2758, 0.8004, 0.9409], ["Y", 0.9645, 0.2925, 0.8575], ["O", 0.3706, 0.317, 0.876], ["Y", 0.3528, 0.0004, 0.7389], ["Y", 0.2141, 0.2964, 0.9165], ["Y", 0.0916, 0.5489, 0.83], ["O", 0.5976, 0.4311, 0.5713], ["O", 0.4638, 0.7262, 0.9472], ["Al", 0.6225, 0.8526, 0.7888], ["O", 0.0274, 0.1087, 0.6133], ["Y", 0.0798, 0.2152, 0.6624], ["O", 0.1195, 0.1528, 0.8761], ["Y", 0.0324, 0.1057, 0.5442], ["Y", 0.5264, 0.5867, 0.7984], ["Y", 0.7913, 0.5248, 0.6008], ["Y", 0.0218, 0.0498, 0.9255], ["Y", 0.8372, 0.7581, 0.6761], ["O", 0.501, 0.478, 0.4919], ["O", 0.2338, 0.1085, 0.6831], ["O", 0.3965, 0.9229, 0.9817], ["O", 0.8469, 0.4138, 0.5524], ["Y", 0.0361, 0.3111, 0.759], ["O", 0.0989, 0.4163, 0.8821], ["O", 0.4052, 0.9222, 0.6752], ["O", 0.2248, 0.8276, 0.4891], ["O", 0.9102, 0.4581, 0.4774], ["Y", 0.3507, 0.2646, 0.6876], ["O", 0.2367, 0.8366, 0.6215], ["Al", 0.9365, 0.345, 0.5149], ["O", 0.1822, 0.9699, 0.9525], ["O", 0.4318, 0.6056, 0.6443], ["Y", 0.1693, 0.4306, 0.5754], ["O", 0.2673, 0.8251, 0.7441], ["O", 0.0703, 0.2158, 0.9579], ["O", 0.2195, 0.62, 0.5786], ["O", 0.5016, 0.7852, 0.8168], ["O", 0.6732, 0.5172, 0.945], ["O", 0.8575, 0.0266, 0.5598], ["O", 0.6571, 0.4814, 0.7539], ["O", 0.8134, 0.3922, 0.8854], ["Y", 0.3086, 0.0276, 0.5009], ["O", 0.5813, 0.1624, 0.5598], ["Y", 0.3234, 0.7418, 0.6792], ["Y", 0.5903, 0.2815, 0.6198], ["O", 0.7043, 0.452, 0.6533], ["Y", 0.8788, 0.8058, 0.8251], ["O", 0.6522, 0.7294, 0.6774], ["O", 0.9938, 0.9324, 0.4868], ["O", 0.0832, 0.6712, 0.4607], ["O", 0.9338, 0.6071, 0.6381], ["O", 0.1465, 0.6702, 0.9737], ["O", 0.4177, 0.9639, 0.5685], ["Y", 0.5662, 0.3024, 0.7552], ["Al", 0.0675, 0.7976, 0.4956], ["Al", 0.7769, 0.2865, 0.9229], ["O", 0.7349, 0.9509, 0.8092], ["O", 0.7586, 0.2114, 0.6385], ["O", 0.623, 0.259, 0.9231], ["O", 0.199, 0.0063, 0.5535], ["O", 0.9161, 0.4284, 0.7207], ["O", 0.7057, 0.7157, 0.786], ["O", 0.3295, 0.8118, 0.8808], ["O", 0.8992, 0.1989, 0.5021], ["Y", 0.0814, 0.0207, 0.8226], ["O", 0.0274, 0.7649, 0.5458], ["O", 0.555, 0.98, 0.8889], ["Y", 0.8353, 0.5504, 0.7708], ["Y", 0.8457, 0.0542, 0.7532], ["Y", 0.53, 0.7862, 0.8855], ["O", 0.2669, 0.0343, 0.8015], ["O", 0.4431, 0.3955, 0.7942], ["O", 0.7973, 0.9494, 0.6941]]}, "structure_after_r2scan_melt": {"lattice_angstrom": [[11.336, 0.0, 0.0], [0.0, 11.336, 0.0], [0.0, 0.0, 32.531]], "sites_fractional": [["Ga", 0.0164, 0.02, 0.4322], ["Ga", 0.2174, 0.2373, 0.4387], ["Ga", 0.0247, 0.5273, 0.4436], ["Ga", 0.2279, 0.7384, 0.4355], ["Ga", 0.5008, 0.0004, 0.438], ["Ga", 0.7188, 0.2153, 0.4431], ["Ga", 0.5203, 0.5207, 0.4415], ["Ga", 0.7474, 0.7158, 0.4452], ["As", 0.1163, 0.377, 0.3944], ["As", 0.362, 0.12, 0.3947], ["As", 0.1163, 0.8699, 0.3894], ["As", 0.3777, 0.6237, 0.3952], ["As", 0.6218, 0.3748, 0.3987], ["As", 0.8648, 0.128, 0.3947], ["As", 0.6348, 0.8692, 0.3979], ["As", 0.8807, 0.6193, 0.3957], ["Ga", 0.9988, 0.2513, 0.3497], ["Ga", 0.2473, 0.9937, 0.3487], ["Ga", 0.9928, 0.7483, 0.3479], ["Ga", 0.2493, 0.5004, 0.3507], ["Ga", 0.4948, 0.246, 0.3513], ["Ga", 0.7501, 0.9942, 0.3506], ["Ga", 0.5048, 0.7502, 0.3504], ["Ga", 0.7513, 0.4913, 0.3516], ["As", 0.125, 0.125, 0.3049], ["As", 0.375, 0.375, 0.3049], ["As", 0.125, 0.625, 0.3049], ["As", 0.375, 0.875, 0.3049], ["As", 0.625, 0.125, 0.3049], ["As", 0.875, 0.375, 0.3049], ["As", 0.625, 0.625, 0.3049], ["As", 0.875, 0.875, 0.3049], ["Ga", 0.0, 0.0, 0.2614], ["Ga", 0.25, 0.25, 0.2614], ["Ga", 0.0, 0.5, 0.2614], ["Ga", 0.25, 0.75, 0.2614], ["Ga", 0.5, 0.0, 0.2614], ["Ga", 0.75, 0.25, 0.2614], ["Ga", 0.5, 0.5, 0.2614], ["Ga", 0.75, 0.75, 0.2614], ["As", 0.125, 0.375, 0.2178], ["As", 0.375, 0.125, 0.2178], ["As", 0.125, 0.875, 0.2178], ["As", 0.375, 0.625, 0.2178], ["As", 0.625, 0.375, 0.2178], ["As", 0.875, 0.125, 0.2178], ["As", 0.625, 0.875, 0.2178], ["As", 0.875, 0.625, 0.2178], ["Ga", 0.0, 0.25, 0.1742], ["Ga", 0.25, 0.0, 0.1742], ["Ga", 0.0, 0.75, 0.1742], ["Ga", 0.25, 0.5, 0.1742], ["Ga", 0.5, 0.25, 0.1742], ["Ga", 0.75, 0.0, 0.1742], ["Ga", 0.5, 0.75, 0.1742], ["Ga", 0.75, 0.5, 0.1742], ["As", 0.125, 0.125, 0.1307], ["As", 0.375, 0.375, 0.1307], ["As", 0.125, 0.625, 0.1307], ["As", 0.375, 0.875, 0.1307], ["As", 0.625, 0.125, 0.1307], ["As", 0.875, 0.375, 0.1307], ["As", 0.625, 0.625, 0.1307], ["As", 0.875, 0.875, 0.1307], ["Ga", 0.9987, 0.0031, 0.0858], ["Ga", 0.2467, 0.2523, 0.0856], ["Ga", 0.9921, 0.5032, 0.0867], ["Ga", 0.2466, 0.7551, 0.0874], ["Ga", 0.4999, 0.0014, 0.0834], ["Ga", 0.7438, 0.2513, 0.0845], ["Ga", 0.4986, 0.5074, 0.0863], ["Ga", 0.7449, 0.7508, 0.0845], ["As", 0.1162, 0.3821, 0.0423], ["As", 0.3742, 0.1353, 0.038], ["As", 0.1303, 0.8812, 0.0421], ["As", 0.3656, 0.6328, 0.0441], ["As", 0.6178, 0.3873, 0.04], ["As", 0.868, 0.117, 0.039], ["As", 0.6224, 0.8669, 0.0355], ["As", 0.8734, 0.6259, 0.0398], ["Ga", 0.9697, 0.28, 0.0023], ["Ga", 0.273, 0.9904, 0.9954], ["Ga", 0.0166, 0.7419, 0.9997], ["Ga", 0.2281, 0.5256, 0.9984], ["Ga", 0.4575, 0.31, 0.9975], ["Ga", 0.7783, 0.9495, 0.9908], ["Ga", 0.4625, 0.7609, 0.9951], ["Ga", 0.7527, 0.496, 0.989], ["Y", 0.0841, 0.6287, 0.8901], ["Y", 0.1909, 0.2396, 0.5749], ["O", 0.5675, 0.0958, 0.5686], ["Y", 0.1588, 0.9917, 0.5153], ["O", 0.6604, 0.2336, 0.7691], ["O", 0.9104, 0.5877, 0.5786], ["Al", 0.3844, 0.8255, 0.5078], ["Y", 0.6579, 0.034, 0.5157], ["O", 0.1612, 0.8097, 0.89], ["O", 0.8682, 0.387, 0.9729], ["O", 0.0663, 0.8814, 0.701], ["O", 0.5011, 0.1495, 0.8814], ["O", 0.0299, 0.1301, 0.6776], ["Y", 0.755, 0.5067, 0.616], ["Y", 0.5631, 0.7316, 0.8136], ["O", 0.2859, 0.0717, 0.8617], ["Y", 0.1869, 0.7556, 0.5816], ["Y", 0.4809, 0.0082, 0.838], ["O", 0.9941, 0.4425, 0.8882], ["O", 0.4004, 0.8274, 0.8438], ["O", 0.1509, 0.3866, 0.8036], ["Y", 0.6728, 0.1686, 0.9044], ["Y", 0.069, 0.4986, 0.6055], ["O", 0.781, 0.3211, 0.593], ["O", 0.343, 0.4237, 0.9759], ["O", 0.9075, 0.3962, 0.7805], ["O", 0.3666, 0.6197, 0.6607], ["O", 0.7295, 0.19, 0.6799], ["O", 0.5616, 0.4858, 0.8628], ["O", 0.7429, 0.5035, 0.5355], ["O", 0.7919, 0.9241, 0.5438], ["O", 0.5817, 0.9078, 0.7843], ["O", 0.0494, 0.3748, 0.7082], ["O", 0.9191, 0.8666, 0.9747], ["Y", 0.233, 0.7623, 0.6859], ["O", 0.9093, 0.7002, 0.8671], ["Y", 0.5366, 0.6964, 0.6403], ["O", 0.8436, 0.7265, 0.4974], ["O", 0.6996, 0.5887, 0.7995], ["O", 0.8965, 0.9187, 0.6379], ["Y", 0.3903, 0.4262, 0.6281], ["O", 0.037, 0.3477, 0.5615], ["Y", 0.5684, 0.5923, 0.535], ["O", 0.5029, 0.9201, 0.49], ["Y", 0.3434, 0.7735, 0.9073], ["O", 0.8915, 0.1201, 0.748], ["O", 0.358, 0.3653, 0.5602], ["Y", 0.3788, 0.0182, 0.5981], ["Y", 0.7223, 0.5894, 0.7275], ["O", 0.9718, 0.0003, 0.893], ["O", 0.9452, 0.4903, 0.4922], ["O", 0.2177, 0.6329, 0.7379], ["O", 0.6632, 0.7549, 0.8703], ["O", 0.5843, 0.4545, 0.7356], ["Y", 0.5392, 0.2586, 0.7123], ["O", 0.3609, 0.3708, 0.6975], ["O", 0.2679, 0.8517, 0.4735], ["Y", 0.7416, 0.0342, 0.784], ["Y", 0.3433, 0.1922, 0.912], ["Y", 0.7342, 0.8461, 0.6038], ["O", 0.3918, 0.6717, 0.5147], ["O", 0.7497, 0.021, 0.9408], ["Y", 0.9887, 0.3101, 0.8309], ["O", 0.1319, 0.1113, 0.4582], ["O", 0.0826, 0.1422, 0.8133], ["Y", 0.2641, 0.7566, 0.7913], ["Y", 0.5927, 0.3964, 0.8008], ["O", 0.7998, 0.461, 0.6822], ["Y", 0.1876, 0.2591, 0.6844], ["Y", 0.0158, 0.0403, 0.9524], ["Y", 0.9534, 0.7496, 0.8014], ["O", 0.2011, 0.575, 0.5673], ["O", 0.5612, 0.6975, 0.7116], ["Al", 0.3586, 0.0405, 0.7399], ["O", 0.1222, 0.6286, 0.8202], ["Y", 0.1236, 0.976, 0.855], ["O", 0.1214, 0.6366, 0.9689], ["Y", 0.8683, 0.3113, 0.7215], ["Y", 0.4077, 0.5375, 0.7295], ["Y", 0.6599, 0.201, 0.6179], ["Y", 0.8044, 0.8984, 0.8783], ["Y", 0.7417, 0.5848, 0.8736], ["O", 0.473, 0.4482, 0.4913], ["O", 0.1997, 0.371, 0.628], ["O", 0.3647, 0.8746, 0.9714], ["O", 0.7711, 0.2003, 0.497], ["Y", 0.5625, 0.8967, 0.7139], ["O", 0.4065, 0.0951, 0.787], ["O", 0.9259, 0.6565, 0.7401], ["O", 0.7545, 0.6913, 0.6492], ["O", 0.0897, 0.6818, 0.6439], ["Y", 0.0672, 0.5083, 0.7568], ["O", 0.576, 0.1355, 0.4616], ["Al", 0.8693, 0.5897, 0.5253], ["O", 0.4701, 0.6743, 0.948], ["O", 0.5221, 0.2883, 0.6427], ["Y", 0.867, 0.3362, 0.5335], ["O", 0.406, 0.624, 0.7938], ["O", 0.0059, 0.2346, 0.9477], ["O", 0.2721, 0.3157, 0.4829], ["O", 0.7489, 0.9259, 0.723], ["O", 0.6877, 0.532, 0.9394], ["O", 0.4741, 0.0751, 0.7063], ["O", 0.4078, 0.3721, 0.791], ["O", 0.5789, 0.8931, 0.643], ["Y", 0.0939, 0.0023, 0.6342], ["O", 0.6028, 0.7386, 0.5749], ["Y", 0.0656, 0.0311, 0.7517], ["Y", 0.2842, 0.5045, 0.5104], ["O", 0.3185, 0.8814, 0.5531], ["Y", 0.2735, 0.2193, 0.8092], ["O", 0.3353, 0.8831, 0.7353], ["O", 0.0903, 0.0704, 0.571], ["O", 0.1606, 0.604, 0.461], ["O", 0.1063, 0.879, 0.7952], ["O", 0.2987, 0.589, 0.892], ["O", 0.3179, 0.1179, 0.5403], ["Y", 0.4304, 0.2551, 0.5132], ["Al", 0.9159, 0.8596, 0.5186], ["Al", 0.9183, 0.346, 0.922], ["O", 0.2517, 0.8779, 0.6323], ["O", 0.0457, 0.8316, 0.5464], ["O", 0.8221, 0.2824, 0.8852], ["O", 0.5593, 0.5266, 0.607], ["O", 0.2533, 0.1335, 0.6315], ["O", 0.6891, 0.0383, 0.8526], ["O", 0.2071, 0.0699, 0.9505], ["O", 0.6241, 0.6305, 0.4654], ["Y", 0.3016, 0.4862, 0.8343], ["O", 0.9767, 0.9512, 0.4812], ["O", 0.5132, 0.2877, 0.9453], ["Y", 0.8478, 0.0456, 0.6868], ["Y", 0.9367, 0.7525, 0.6778], ["Y", 0.4845, 0.493, 0.9249], ["O", 0.2994, 0.3198, 0.8687], ["O", 0.2275, 0.1269, 0.7368], ["O", 0.8586, 0.9059, 0.813]]}, "structure_after_r2scan": {"lattice_angstrom": [[11.336, 0.0, 0.0], [0.0, 11.336, 0.0], [0.0, 0.0, 32.531]], "sites_fractional": [["Ga", 0.0165, 0.022, 0.4327], ["Ga", 0.2184, 0.2397, 0.4362], ["Ga", 0.0366, 0.5268, 0.4427], ["Ga", 0.2353, 0.7462, 0.439], ["Ga", 0.5097, 0.0015, 0.4413], ["Ga", 0.7212, 0.2216, 0.4451], ["Ga", 0.5312, 0.5254, 0.4405], ["Ga", 0.7597, 0.7155, 0.4453], ["As", 0.1186, 0.3795, 0.3929], ["As", 0.3717, 0.12, 0.3971], ["As", 0.1227, 0.8736, 0.3917], ["As", 0.3816, 0.6307, 0.3971], ["As", 0.6306, 0.3746, 0.398], ["As", 0.866, 0.1291, 0.3952], ["As", 0.6398, 0.8713, 0.3997], ["As", 0.8885, 0.6221, 0.3953], ["Ga", 0.9951, 0.2524, 0.3497], ["Ga", 0.2515, 0.9983, 0.3496], ["Ga", 0.9992, 0.7514, 0.3485], ["Ga", 0.2551, 0.5028, 0.3511], ["Ga", 0.4995, 0.2486, 0.3521], ["Ga", 0.7499, 0.9975, 0.3504], ["Ga", 0.5047, 0.7532, 0.3517], ["Ga", 0.7549, 0.4981, 0.3512], ["As", 0.125, 0.125, 0.3049], ["As", 0.375, 0.375, 0.3049], ["As", 0.125, 0.625, 0.3049], ["As", 0.375, 0.875, 0.3049], ["As", 0.625, 0.125, 0.3049], ["As", 0.875, 0.375, 0.3049], ["As", 0.625, 0.625, 0.3049], ["As", 0.875, 0.875, 0.3049], ["Ga", 0.0, 0.0, 0.2614], ["Ga", 0.25, 0.25, 0.2614], ["Ga", 0.0, 0.5, 0.2614], ["Ga", 0.25, 0.75, 0.2614], ["Ga", 0.5, 0.0, 0.2614], ["Ga", 0.75, 0.25, 0.2614], ["Ga", 0.5, 0.5, 0.2614], ["Ga", 0.75, 0.75, 0.2614], ["As", 0.125, 0.375, 0.2178], ["As", 0.375, 0.125, 0.2178], ["As", 0.125, 0.875, 0.2178], ["As", 0.375, 0.625, 0.2178], ["As", 0.625, 0.375, 0.2178], ["As", 0.875, 0.125, 0.2178], ["As", 0.625, 0.875, 0.2178], ["As", 0.875, 0.625, 0.2178], ["Ga", 0.0, 0.25, 0.1742], ["Ga", 0.25, 0.0, 0.1742], ["Ga", 0.0, 0.75, 0.1742], ["Ga", 0.25, 0.5, 0.1742], ["Ga", 0.5, 0.25, 0.1742], ["Ga", 0.75, 0.0, 0.1742], ["Ga", 0.5, 0.75, 0.1742], ["Ga", 0.75, 0.5, 0.1742], ["As", 0.125, 0.125, 0.1307], ["As", 0.375, 0.375, 0.1307], ["As", 0.125, 0.625, 0.1307], ["As", 0.375, 0.875, 0.1307], ["As", 0.625, 0.125, 0.1307], ["As", 0.875, 0.375, 0.1307], ["As", 0.625, 0.625, 0.1307], ["As", 0.875, 0.875, 0.1307], ["Ga", 0.0004, 0.0018, 0.0853], ["Ga", 0.2482, 0.2485, 0.0845], ["Ga", 0.9953, 0.5012, 0.0856], ["Ga", 0.2487, 0.753, 0.0883], ["Ga", 0.5031, 0.0033, 0.0826], ["Ga", 0.7455, 0.2503, 0.0841], ["Ga", 0.4982, 0.5036, 0.0862], ["Ga", 0.7494, 0.7468, 0.0843], ["As", 0.1195, 0.3786, 0.0408], ["As", 0.3749, 0.1311, 0.0364], ["As", 0.1314, 0.8753, 0.0424], ["As", 0.364, 0.6268, 0.0449], ["As", 0.6202, 0.3848, 0.0389], ["As", 0.8695, 0.1167, 0.0383], ["As", 0.6222, 0.8628, 0.0363], ["As", 0.8699, 0.6189, 0.0383], ["Ga", 0.9707, 0.2793, 0.9994], ["Ga", 0.2699, 0.978, 0.9945], ["Ga", 0.0187, 0.7333, 0.0003], ["Ga", 0.2318, 0.5194, 0.9973], ["Ga", 0.4604, 0.3033, 0.996], ["Ga", 0.7817, 0.9433, 0.9933], ["Ga", 0.4661, 0.7527, 0.9959], ["Ga", 0.7511, 0.4908, 0.9884], ["Y", 0.089, 0.6204, 0.8881], ["Y", 0.2126, 0.2364, 0.5742], ["O", 0.6367, 0.0461, 0.5824], ["Y", 0.1698, 0.9991, 0.5144], ["O", 0.6337, 0.2018, 0.7745], ["O", 0.9371, 0.5855, 0.5755], ["Al", 0.401, 0.8331, 0.5135], ["Y", 0.6804, 0.0332, 0.5183], ["O", 0.165, 0.7978, 0.8927], ["O", 0.8657, 0.3828, 0.9715], ["O", 0.0095, 0.9013, 0.7094], ["O", 0.4954, 0.0633, 0.9023], ["O", 0.015, 0.1531, 0.6721], ["Y", 0.7791, 0.514, 0.6123], ["Y", 0.5662, 0.7049, 0.816], ["O", 0.293, 0.0651, 0.8607], ["Y", 0.1963, 0.7619, 0.5822], ["Y", 0.4794, 0.9872, 0.8395], ["O", 0.974, 0.4412, 0.886], ["O", 0.4005, 0.8084, 0.8452], ["O", 0.1536, 0.3796, 0.8073], ["Y", 0.6653, 0.1459, 0.9088], ["Y", 0.0923, 0.4937, 0.6062], ["O", 0.8111, 0.3284, 0.5926], ["O", 0.3494, 0.4172, 0.9745], ["O", 0.9145, 0.3876, 0.773], ["O", 0.3856, 0.5997, 0.6628], ["O", 0.738, 0.1873, 0.6801], ["O", 0.5512, 0.4871, 0.8601], ["O", 0.7599, 0.502, 0.5356], ["O", 0.8054, 0.911, 0.5421], ["O", 0.5803, 0.8819, 0.7884], ["O", 0.0802, 0.3805, 0.7071], ["O", 0.9209, 0.8573, 0.9769], ["Y", 0.2545, 0.7304, 0.6838], ["O", 0.9139, 0.6967, 0.8651], ["Y", 0.5612, 0.6737, 0.6436], ["O", 0.8641, 0.7224, 0.4949], ["O", 0.7105, 0.5677, 0.8011], ["O", 0.8943, 0.9165, 0.6356], ["Y", 0.4138, 0.4083, 0.6262], ["O", 0.0661, 0.3535, 0.5599], ["Y", 0.5846, 0.5865, 0.5352], ["O", 0.5181, 0.9258, 0.4938], ["Y", 0.3457, 0.7607, 0.9087], ["O", 0.8919, 0.1212, 0.7507], ["O", 0.3748, 0.3639, 0.5576], ["Y", 0.3972, 0.9894, 0.6214], ["Y", 0.7418, 0.5629, 0.73], ["O", 0.971, 0.986, 0.8914], ["O", 0.9567, 0.4871, 0.4901], ["O", 0.2312, 0.6188, 0.7373], ["O", 0.6725, 0.7403, 0.8704], ["O", 0.6011, 0.4245, 0.7347], ["Y", 0.5489, 0.2325, 0.7099], ["O", 0.382, 0.3475, 0.6961], ["O", 0.2812, 0.8547, 0.4784], ["Y", 0.7333, 0.0323, 0.7846], ["Y", 0.3456, 0.168, 0.9145], ["Y", 0.7264, 0.8687, 0.6031], ["O", 0.4116, 0.6784, 0.5186], ["O", 0.7684, 0.0136, 0.9423], ["Y", 0.9833, 0.3037, 0.8274], ["O", 0.1282, 0.1199, 0.458], ["O", 0.0858, 0.1373, 0.8184], ["Y", 0.271, 0.7468, 0.7911], ["Y", 0.5972, 0.3767, 0.8003], ["O", 0.8219, 0.4567, 0.6782], ["Y", 0.2078, 0.2534, 0.6839], ["Y", 0.0022, 0.0316, 0.9508], ["Y", 0.9622, 0.7463, 0.8002], ["O", 0.2191, 0.5795, 0.5688], ["O", 0.5761, 0.672, 0.7164], ["Al", 0.3447, 0.0224, 0.7382], ["O", 0.1253, 0.6278, 0.8177], ["Y", 0.1323, 0.965, 0.8589], ["O", 0.12, 0.6246, 0.9698], ["Y", 0.9033, 0.3003, 0.7095], ["Y", 0.4205, 0.5127, 0.7309], ["Y", 0.6873, 0.2071, 0.6172], ["Y", 0.8055, 0.8877, 0.8756], ["Y", 0.7553, 0.5712, 0.873], ["O", 0.4838, 0.4568, 0.4895], ["O", 0.2216, 0.3656, 0.6278], ["O", 0.3641, 0.863, 0.9717], ["O", 0.7816, 0.2047, 0.4985], ["Y", 0.552, 0.872, 0.7192], ["O", 0.3961, 0.0686, 0.7861], ["O", 0.9303, 0.6503, 0.74], ["O", 0.7627, 0.6917, 0.652], ["O", 0.0997, 0.6766, 0.6449], ["Y", 0.0774, 0.5019, 0.7577], ["O", 0.5826, 0.1396, 0.4649], ["Al", 0.8848, 0.5891, 0.5238], ["O", 0.4753, 0.6627, 0.9493], ["O", 0.5215, 0.2522, 0.638], ["Y", 0.8928, 0.3365, 0.533], ["O", 0.4111, 0.6082, 0.7928], ["O", 0.9978, 0.2269, 0.9447], ["O", 0.2745, 0.3392, 0.4761], ["O", 0.7226, 0.9415, 0.7227], ["O", 0.6906, 0.5188, 0.9371], ["O", 0.4547, 0.0525, 0.7012], ["O", 0.409, 0.3634, 0.7867], ["O", 0.5373, 0.8654, 0.6467], ["Y", 0.086, 0.0158, 0.6306], ["O", 0.6335, 0.7229, 0.5781], ["Y", 0.0565, 0.0263, 0.7601], ["Y", 0.2936, 0.516, 0.5111], ["O", 0.3383, 0.8883, 0.5603], ["Y", 0.2761, 0.2079, 0.8105], ["O", 0.3326, 0.8624, 0.7344], ["O", 0.0933, 0.0805, 0.569], ["O", 0.1655, 0.6127, 0.4637], ["O", 0.1187, 0.8737, 0.7987], ["O", 0.2955, 0.5779, 0.8923], ["O", 0.3143, 0.1305, 0.5273], ["Y", 0.4287, 0.263, 0.5035], ["Al", 0.9303, 0.8537, 0.5176], ["Al", 0.9063, 0.3371, 0.9195], ["O", 0.2425, 0.8784, 0.6373], ["O", 0.0621, 0.8355, 0.5457], ["O", 0.8061, 0.2739, 0.8847], ["O", 0.5806, 0.5067, 0.6065], ["O", 0.2567, 0.1225, 0.6321], ["O", 0.6839, 0.0317, 0.8532], ["O", 0.1985, 0.0516, 0.9499], ["O", 0.6374, 0.6298, 0.4659], ["Y", 0.3195, 0.473, 0.8353], ["O", 0.9809, 0.9528, 0.4813], ["O", 0.5175, 0.2783, 0.9428], ["Y", 0.8559, 0.0304, 0.6902], ["Y", 0.9401, 0.7478, 0.6764], ["Y", 0.4901, 0.4834, 0.9238], ["O", 0.3332, 0.3046, 0.8687], ["O", 0.2173, 0.1118, 0.7356], ["O", 0.8672, 0.9056, 0.8112]]}, "definitions": "The barrier for holes is the channel's valence edge less the insulator's, and that for electrons is the insulator's conduction edge less the channel's. By our own rule, the glass's valence edge passes over one filled level for every 20 anions, which in oxides usually puts it 0.2 to 0.7 eV under the highest, and with nitrogen can put it further. Its conduction edge passes over up to as many empty levels that are spread over fewer than ten atoms.", "run_times": ["r²SCAN and HSE06 on the channel's crystal in our DFT code (8 atoms): 46 s on 16 vCPUs (Intel Xeon).", "melt, quench and vibrations of the glass with PET-MAD, 6 runs (100 atoms): 1,407 to 1,757 s each on 4 vCPUs (AMD EPYC).", "r²SCAN relaxation of the glass in our DFT code, 6 runs (100 atoms): 154 to 314 s each on 16 vCPUs (AMD EPYC).", "levels of the glass in our DFT code, once with HSE06 and twice with dielectric-dependent PBE0, 6 runs (100 atoms): 286 to 358 s each on 16 vCPUs (AMD EPYC, Intel Xeon).", "melt and quench of the insulator on the channel with PET-MAD, 4 runs (225 atoms): 613 to 1,426 s each on 16 vCPUs (AMD EPYC, Intel Xeon).", "r²SCAN dynamics of the stack in our DFT code, 156 runs (225 atoms): 785 to 3,189 s each on 16 vCPUs (AMD EPYC, Intel Xeon).", "r²SCAN relaxation of the stack in our DFT code, 8 runs (225 atoms): 186 to 390 s each on 16 vCPUs (AMD EPYC, Intel Xeon)."]}